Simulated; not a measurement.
{"formula": "CsCu2I3", "space_group": "Cmcm", "property": "relaxed structure and ground state", "method": {"name": "r²SCAN+D4", "program": "dft", "in_general": "The crystal is relaxed with density functional theory in a plane-wave PAW code, using r²SCAN+D4, with spin. That is r²SCAN, a meta-GGA functional, with the D4 correction for dispersion forces. DFT starts from a learned potential's guess (PET-MAD or PET-OMat) where that lies near the starting structure, and from the starting structure too where the guess goes far. A few collinear magnetic orders are tried wherever a moment survives, and the relaxation keeps the starting symmetry unless such an order lowers it. All this is at 0 K, for perfectly ordered crystals, without zero-point energy, spin–orbit coupling or a Hubbard U. D4 adds an attraction between pairs of atoms, whose strength goes by their elements, their numbers of neighbours and their estimated charges, and a term for triples. For many elements the pairs' strength can change abruptly with the number of neighbours, which put steps of up to 40 meV per atom in the energies of their measured crystals as we scaled the cells. Such steps turned up with Be, Na, Mg, K, Ca, Cr, Mn, Fe, Co, Ni, Rb, Sr, Tc, Ru, Pd, In, Sn, Cs, Ba, Eu, Re, Os, Tl and Pb, though seldom with some of them. Smaller ones, of up to about 7 meV per atom, also turned up with some of the other elements, most often Mo and W.", "caveats": ["r²SCAN binds monovalent Cu in halides too weakly against divalent Cu and the metal, by 0.3 to 0.5 eV for each Cu atom in our tests against measurement. So it makes the real CuCl, CuBr and CuI unstable, and halides with less Cu too stable.", "Spin–orbit coupling, which is left out, may narrow this gap. In our tests on 207 iodides, pooled over methods from PBE and r²SCAN to hybrids and G₀W₀, it took 0.2 eV off the gap in the median, and up to 0.5."]}, "notes": ["r²SCAN binds monovalent Cu in halides too weakly against divalent Cu and the metal, by 0.3 to 0.5 eV for each Cu atom in our tests against measurement. So it makes the real CuCl, CuBr and CuI unstable, and halides with less Cu too stable.", "The dispersion term of r²SCAN+D4 can change abruptly with an atom's number of neighbours. As we scaled measured crystals' cells, this put steps of up to 5 meV per atom in the energies of some with Cs. We didn't check this crystal or its elements' references for such a step. One could make its cell and energy wrong."], "structure": {"cell": {"a": 10.129, "b": 13.216, "c": 6.218}, "sites": [["Cs", "4c", 0, 0.1631, 0.25], ["Cu", "8e", 0.3712, 0, 0], ["I", "4c", 0, 0.6283, 0.25], ["I", "8g", 0.2229, 0.8858, 0.25]], "relaxed_in": "r²SCAN+D4", "starting_structure": "a measured one from the Crystallography Open Database", "before_relaxation": {"space_group": "Cmcm", "cell": {"a": 10.548, "b": 13.172, "c": 6.097}, "sites": [["Cs", "4c", 0, 0.1722, 0.25], ["Cu", "8e", 0.351, 0, 0], ["I", "4c", 0, 0.6204, 0.25], ["I", "8g", 0.217, 0.881, 0.25]]}}, "values": {"volume_Å3_per_atom": 34.68, "density_g_per_cm3": 5.11, "formation_energy_eV_per_atom": -0.71, "band_gap_eV": 2.38, "least_direct_gap_eV": 2.38, "magnetic_order": "none"}, "measured": ["Measured at an unlisted temperature: a = 10.548 Å, b = 13.172 Å and c = 6.097 Å (Jiang et al., RSC Advances, 2023; COD 7246302). The relaxed volume is 1.7% smaller. In the measured cell, the relaxed fractional coordinates put every atom within 0.22 Å of its measured place. One Cu atom's 3 nearest Cu in the measured crystal lie at a mean of 3.08 Å, and in the relaxed one the same atoms lie at a mean of 2.94 Å. Either the calculation or the measurement may be at fault, since published coordinates are often much less sure than the cell."], "notes_on_the_results": {"notes": ["Relaxed CsCu₂I₃: space group Cmcm, 12 atoms in the primitive cell, 34.68 Å³ per atom, 5.11 g/cm³", "Neighbours: Cs has 10 I at 3.90 to 4.30 Å [2 more I at 5.09 Å]. Cu has 3 Cu (1 at 2.61 and 2 at 3.11 Å) and 4 I at 2.64 Å [CuI₄ tetrahedron, angles 105 to 121°]. I1 has 4 Cu at 2.64 Å and 2 Cs at 4.16 Å. I2 has 2 Cu at 2.64 Å (72° apart) and 4 Cs (2 at 3.90, 1 at 4.07 and 1 at 4.30 Å).", "DFT ends in this structure both from the starting structure and from a learned potential's guess.", "Formation energy: −0.710 eV per atom, from bcc Cs (space group Im-3m), fcc Cu (space group Fm-3m) and solid I₂ (space group Cmce).", "Magnetism: no moments survive from a start with parallel spins.", "Band gap (r²SCAN+D4): 2.38 eV, direct, at Γ. Spin–orbit coupling, which is left out, may narrow this gap. In our tests on 207 iodides, pooled over methods from PBE and r²SCAN to hybrids and G₀W₀, it took 0.2 eV off the gap in the median, and up to 0.5."]}, "run_times": {"this_calculation": ["r²SCAN+D4 single point, 3 runs (12 atoms): from 12 s (24 k-points, spin-polarised) to 12 s (90 k-points) on 4 vCPUs (AMD EPYC), summing to 36 s.", "r²SCAN+D4 relaxation, 2 runs (12 atoms): 29 s (16 k-points, 7 steps) and 34 s (24 k-points, 8 steps) on 4 vCPUs (Intel Xeon).", "r²SCAN+D4 single point with band energies (12 atoms, 24 k-points, bands at 48 k-points): 7 s on 16 vCPUs (AMD EPYC).", "r²SCAN+D4 single point with band energies (12 atoms, 24 k-points, bands at 4 k-points): 7 s on 4 vCPUs (AMD EPYC).", "Together these used 8.9 vCPU-minutes."]}}